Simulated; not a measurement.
{"formula": "Sr3Ga2O6", "space_group": "I4/mmm", "property": "point defect", "of": {"defect": "O vacancy", "site": ["O", "8g", 0, 0.5, 0.0845]}, "method": {"name": "r²SCAN supercell at one k-point, searched from several starting structures in PBEsol, corrected for its size, and set against HSE06's band edges", "program": "VASP 6.6.1, with our DFT code for the band edges and the permittivity, and pydefect 0.10.1 for the correction", "known_error": "Seven anion vacancies' levels were 0.6 eV from measured ones on average; formation energies were 0.5 eV off for Schottky and Frenkel pairs, nearly all in halides, and a like calculation of neutral oxygen vacancies was 0.8 eV off."}, "notes": ["The remaining notes are on the crystal's structure and ground state.", "The gap in r²SCAN is typically 20 to 30% too narrow, by our tests."], "caution": "Some of these results are doubtful; see the notes after them.", "structure": {"cell": {"a": 3.851, "c": 20.169}, "sites": [["Sr", "2a", 0, 0, 0], ["Sr", "4e", 0, 0, 0.1816], ["Ga", "4e", 0, 0, 0.3962], ["O", "4e", 0, 0, 0.3037], ["O", "8g", 0, 0.5, 0.0845]], "relaxed_in": "r²SCAN", "starting_structure": "a calculated one from the Open Quantum Materials Database"}, "values": {"host_band_gap_eV": 2.85, "stable_charges": null, "transition_levels": [{"charges": "+2/+1", "above_valence_band_eV": null, "below_conduction_band_eV": null}, {"charges": "+1/0", "above_valence_band_eV": null, "below_conduction_band_eV": null}], "formation_energy_with_fermi_level_at_valence_band_top_eV": {"+2": -4.16, "+1": null, "0": 0.83}, "formation_energy_with_fermi_level_in_mid_gap_eV": null, "growth_for_these_energies": {"favours_the_defect": "most", "chemical_potentials_from_elements_at_0_K_eV": {"O": -3.78}, "in_equilibrium_with": ["the phases into which the crystal would decompose, in its place", "solid Sr₄Ga₂O₇ (structure by analogy)", "solid Sr₂Ga₂O₅ from the Materials Project", "solid SrGa₄ from the Materials Project"]}, "opposite_growth": {"chemical_potentials_from_elements_at_0_K_eV": {"O": -1.1}, "in_equilibrium_with": ["the phases into which the crystal would decompose, in its place", "O₂ gas at 1000 K and 1 bar"], "adds_to_formation_energy_eV": 2.68}, "unpaired_electrons": {"+2": 0, "+1": 1, "0": 0}}, "ground_state": {"method": "r²SCAN", "program": "our DFT code", "energy_above_hull_meV_per_atom": 16, "magnetic_order": "none"}, "notes_on_the_results": {"notes": ["Charges from +2 to 0 were calculated, in a supercell of 99 atoms whose images lie 11.6 Å apart. There, at one mean-value k-point, away from Γ, VASP relaxed eight defect structures with PBEsol, and then, with r²SCAN, the best at each charge that the defect held. A relaxation stops, often at its first step in the second functional, once it is predicted to gain under 4 meV more in the first or 8 meV in the second, and that gain is counted. One that runs out of steps may have up to 50 meV left. The size correction (after Kumagai and Oba) uses a static permittivity of 11.2 to 17.3 by axis. Of two sites it is on the one that is lowest at a charge of +2, by 1.49 eV in PBEsol. Its other charges were started only there, and on another site its levels may differ.", "Aligned by the mean electrostatic potential, HSE06's valence-band top lies 0.83 eV below r²SCAN's, and its conduction-band bottom 0.26 eV above r²SCAN's, whose gap is 1.75 eV with the supercell's settings. Unless it is said below, a deep level stays put while those edges move, so its depth changes by that edge's shift.", "The charges' crossing (+2/0) lies 2.50 eV above the valence-band top.", "At a charge of +2, its 2 nearest Ga (at first 1.96 Å away) move about 0.25 Å outwards. At a charge of 0, its 2 nearest Ga (at first 1.96 Å away) move by under 0.05 Å on average. At a charge of +1 the defect has the localised electron. 28% of its orbital is on one Ga, with 29% in all on three O nearby. The Ga's 4 bonds to O, of 1.85 Å, lengthen by between 0.05 and 0.13 Å. The Ga moves 0.25 Å relative to those neighbours.", "These energies put the crystal 16 meV per atom above its competing phases of other formulas, which is within the functional's error, so it is taken as level with them, which narrows the chemical potentials' range or fixes them.", "The following capture's numbers are only for information, and aren't settled, since the energy of one of its two charges isn't. At a charge of +1 the defect can capture a hole from the valence-band top, which frees 2.22 eV. The atoms then move, by 3.1 amu^½ Å in mass-weighted distance, and give 1.25 eV to phonons, so the emission peaks at 0.96 eV. Of that relaxation, 0.34 eV is the correction for the cell's size, mostly for the ions' polarisation beyond it. The motion and its forces are only those within the cell. By the forces that set off that motion, the phonons' mean energy is 48 meV, and so the Huang–Rhys factor is 26. That makes the band 0.58 eV wide at half its height in the cold, and 0.68 eV at 300 K. The two states' parabolas cross 0.18 eV up, which is the classical barrier to capture without light. Any error in HSE06's gap passes into these energies.", "No run was made at a negative charge, since the search stops where PBEsol shows no level of the defect's own for more electrons, so such a state isn't ruled out.", "At a charge of +1 the electron is loosely trapped. In our tests such ones came out up to 1.1 eV deeper than in HSE06, so that charge's energy and levels aren't settled. That charge may be the lowest in mid-gap, so the energy there isn't settled.", "These numbers aren't settled, and are only for information. The charges that came out stable are +2, +1 and 0. With the Fermi level at the valence-band top, the formation energy came out at −1.95 eV at a charge of +1. A localised carrier's energy is from an orbital of the distorted cell without it, and moves with its band edge from r²SCAN to HSE06. Counted from the valence-band top, the runs put the level (+2/+1) at 2.22 eV and the level (+1/0) at 2.78 eV. In mid-gap the formation energy came out at −1.31 eV.", "O₂ is taken as no richer than at 1000 K and 1 bar, and all else is at 0 K. With the Fermi level less than 2.08 eV above the valence-band top its energy is below zero, so it would form until it had pushed the Fermi level back.", "HSE06 often makes so wide a gap too narrow, by a few tenths of an eV or, in the widest, by over 2 eV, so levels may lie further from one edge or both than is given, and one just inside the true gap may be missed. The edges' error also passes into the formation energies of charged states, and of those with a shallow or localised carrier."]}, "run_times": {"this_property": ["Our DFT code, r²SCAN single point (11 atoms, 72 k-points): 7 s on 4 vCPUs (AMD EPYC).", "Our DFT code, HSE06 single point with band energies (11 atoms, 72 k-points, bands at 1 k-point): 27 s on 16 vCPUs (AMD EPYC).", "Our DFT code, r²SCAN single point with band energies (11 atoms, 144 k-points, bands at 4 k-points): 6 s on 4 vCPUs (AMD EPYC).", "Our DFT code, r²SCAN DFPT Γ-point phonons, permittivity and Born charges with their ground state (11 atoms, 100 k-points, further k-points of its own for the field's response): 22 s on 16 vCPUs (AMD EPYC).", "pydefect, finite-size charge corrections, 10 runs: 2 to 8 s each on 4 vCPUs, summing to 32 s.", "Its runs, timed or not, include those on the perfect crystal, and any on an element, but not those behind its hull of competing phases."]}}